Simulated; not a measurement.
{"series": "Reduction of Cu(II) with 1 × L, at a net charge of +1, to Cu(I), with no proton", "what_changes": "the ligand L", "about": "These values are gathered from the members' own records, and the series may have further members that aren't given here. A pair of members is compared in the methods that have both. The methods disagree on it if two put it in opposite orders, each by more than any stated margin, and it's otherwise too close to tell if one is within that margin. Signs are counted likewise. A percentage is null where the mean size is within the margin. Agreement between methods doesn't show that they're right.", "quantities": [{"quantity": "standard potential against the hydrogen electrode, in V, with 12 outer waters", "methods_and_checks": ["Single points in def2-TZVPD and SMD water, with any CCSD(T) in a local approximation (DLPNO) and near its basis limit, on B3LYP-D4's structures and vibrations of the lowest forms that a learned potential proposed, at 25 °C. Any CCSD(T) has ωB97M-V's outer waters. All methods share their arrangements, which scatter by about 6 kJ/mol a solute, so small differences between members may be chance. Against 76 potentials that were measured, or follow from measured constants, ωB97M-V's values with 12 outer waters were 0.20 V off on average (34% of their mean size), with a mean error of +0.12. The other methods' average misses were: PBE0-D3(BJ) 0.19, r²SCAN-D4 0.31, CCSD(T) 0.08 (on 12). Between like-charged cases that differ only in the ion or the ligand, the 104 changes were off by 35% of their measured mean size, and 96% of the 83 of 0.2 V or more had the right sign. Within one oxidation state, the 46 changes were off by 14% of their measured mean size, and 100% of the 35 of 0.2 V or more had the right sign. The check of ωB97M-V, whose marks were 0.3 V, 50% and 85%, was passed."]}, {"quantity": "standard potential against the hydrogen electrode, in V, with no outer waters", "methods_and_checks": ["Single points in def2-TZVPD and SMD water, with any CCSD(T) in a local approximation (DLPNO) and near its basis limit, on B3LYP-D4's structures and vibrations of the lowest forms that a learned potential proposed, at 25 °C. Each species' form was chosen by ωB97M-V, allowing for outer waters, and so needn't be its lowest without them, or in another method. Against 76 potentials that were measured, or follow from measured constants, ωB97M-V's values with no outer waters were 0.47 V off on average (83% of their mean size), with a mean error of +0.43. The other methods' average misses were: PBE0-D3(BJ) 0.36, r²SCAN-D4 0.27, LC-ωPBE-D3(BJ) 0.44, CCSD(T) 0.29 (on 12). Between like-charged cases that differ only in the ion or the ligand, the 104 changes were off by 29% of their measured mean size, and 99% of the 83 of 0.2 V or more had the right sign. Within one oxidation state, the 46 changes were off by 18% of their measured mean size, and 100% of the 35 of 0.2 V or more had the right sign. The check of ωB97M-V, whose marks were 0.3 V, 50% and 85%, was missed."], "members": [{"member": "5-aminotetrazolate", "note": "[Cu(CH₂N₅)(H₂O)₅]⁺ + e⁻ ⇌ [Cu(CH₂N₅)(H₂O)] + 4 H₂O. Its record lists a doubt.", "ωB97M-V": 0.82, "PBE0-D3(BJ)": 0.66, "r²SCAN-D4": 0.42, "LC-ωPBE-D3(BJ)": 0.93}, {"member": "8-hydroxyquinolinate", "note": "[Cu(C₉H₆NO)(H₂O)₄]⁺ + e⁻ ⇌ [Cu(C₉H₆NO)(H₂O)] + 3 H₂O.", "ωB97M-V": 0.24, "PBE0-D3(BJ)": 0.07, "r²SCAN-D4": -0.13, "LC-ωPBE-D3(BJ)": 0.29}, {"member": "L-alaninate", "note": "[Cu(C₃H₆NO₂)(H₂O)₄]⁺ + e⁻ ⇌ [Cu(C₃H₆NO₂)(H₂O)] + 3 H₂O.", "ωB97M-V": 0.33, "PBE0-D3(BJ)": 0.13, "r²SCAN-D4": -0.11, "LC-ωPBE-D3(BJ)": 0.38}, {"member": "L-histidinate", "note": "[Cu(C₆H₈N₃O₂)(H₂O)₄]⁺ + e⁻ ⇌ [Cu(C₆H₈N₃O₂)(H₂O)] + 3 H₂O.", "ωB97M-V": 0.32, "PBE0-D3(BJ)": 0.12, "r²SCAN-D4": -0.12, "LC-ωPBE-D3(BJ)": 0.37}, {"member": "L-lactate", "note": "[Cu(C₃H₅O₃)(H₂O)₄]⁺ + e⁻ ⇌ [Cu(C₃H₅O₃)(H₂O)₂] + 2 H₂O.", "ωB97M-V": 0.54, "PBE0-D3(BJ)": 0.39, "r²SCAN-D4": 0.17, "LC-ωPBE-D3(BJ)": 0.6}, {"member": "L-methioninate", "note": "[Cu(C₅H₁₀NO₂S)(H₂O)₃]⁺ + e⁻ ⇌ [Cu(C₅H₁₀NO₂S)(H₂O)₂] + H₂O.", "ωB97M-V": 0.3, "PBE0-D3(BJ)": 0.14, "r²SCAN-D4": 0.0, "LC-ωPBE-D3(BJ)": 0.34}, {"member": "L-prolinate", "note": "[Cu(C₅H₈NO₂)(H₂O)₄]⁺ + e⁻ ⇌ [Cu(C₅H₈NO₂)(H₂O)] + 3 H₂O.", "ωB97M-V": 0.28, "PBE0-D3(BJ)": 0.08, "r²SCAN-D4": -0.16, "LC-ωPBE-D3(BJ)": 0.32}, {"member": "L-serinate", "note": "[Cu(C₃H₆NO₃)(H₂O)₄]⁺ + e⁻ ⇌ [Cu(C₃H₆NO₃)(H₂O)₂] + 2 H₂O. Its record lists a doubt.", "ωB97M-V": 0.22, "PBE0-D3(BJ)": 0.02, "r²SCAN-D4": -0.18, "LC-ωPBE-D3(BJ)": 0.24}, {"member": "acetate", "note": "[Cu(C₂H₃O₂)(H₂O)₅]⁺ + e⁻ ⇌ [Cu(C₂H₃O₂)(H₂O)] + 4 H₂O.", "ωB97M-V": 0.59, "PBE0-D3(BJ)": 0.39, "r²SCAN-D4": 0.11, "LC-ωPBE-D3(BJ)": 0.7}, {"member": "acetohydroxamate", "note": "[Cu(C₂H₄NO₂)(H₂O)₃]⁺ + e⁻ ⇌ [Cu(C₂H₄NO₂)(H₂O)] + 2 H₂O.", "ωB97M-V": 0.2, "PBE0-D3(BJ)": -0.01, "r²SCAN-D4": -0.2, "LC-ωPBE-D3(BJ)": 0.22}, {"member": "acetylacetonate", "note": "[Cu(C₅H₇O₂)(H₂O)₄]⁺ + e⁻ ⇌ [Cu(C₅H₇O₂)(H₂O)] + 3 H₂O.", "ωB97M-V": 0.21, "PBE0-D3(BJ)": 0.01, "r²SCAN-D4": -0.26, "LC-ωPBE-D3(BJ)": 0.28}, {"member": "benzoate", "note": "[Cu(C₇H₅O₂)(H₂O)₅]⁺ + e⁻ ⇌ [Cu(C₇H₅O₂)(H₂O)₂] + 3 H₂O.", "ωB97M-V": 0.57, "PBE0-D3(BJ)": 0.39, "r²SCAN-D4": 0.15, "LC-ωPBE-D3(BJ)": 0.66}, {"member": "bicinate", "note": "[Cu(C₆H₁₂NO₄)(H₂O)₂]⁺ + e⁻ ⇌ [Cu(C₆H₁₂NO₄)(H₂O)] + H₂O.", "ωB97M-V": 0.04, "PBE0-D3(BJ)": -0.15, "r²SCAN-D4": -0.37, "LC-ωPBE-D3(BJ)": 0.02}, {"member": "bromide", "note": "[CuBr(H₂O)₄]⁺ + e⁻ ⇌ [CuBr(H₂O)₃] + H₂O.", "ωB97M-V": 0.78, "PBE0-D3(BJ)": 0.56, "r²SCAN-D4": 0.33, "LC-ωPBE-D3(BJ)": 0.76}, {"member": "cyanide", "note": "[Cu(CN)(H₂O)₄]⁺ + e⁻ ⇌ [Cu(CN)(H₂O)₃] + H₂O.", "ωB97M-V": 0.91, "PBE0-D3(BJ)": 0.73, "r²SCAN-D4": 0.69, "LC-ωPBE-D3(BJ)": 0.92}, {"member": "fluoride", "note": "[CuF(H₂O)₅]⁺ + e⁻ ⇌ [CuF(H₂O)₂] + 3 H₂O.", "ωB97M-V": 0.5, "PBE0-D3(BJ)": 0.33, "r²SCAN-D4": 0.11, "LC-ωPBE-D3(BJ)": 0.62}, {"member": "formate", "note": "[Cu(CHO₂)(H₂O)₅]⁺ + e⁻ ⇌ [Cu(CHO₂)(H₂O)₂] + 3 H₂O.", "ωB97M-V": 0.58, "PBE0-D3(BJ)": 0.4, "r²SCAN-D4": 0.16, "LC-ωPBE-D3(BJ)": 0.67}, {"member": "glycinate", "note": "[Cu(C₂H₄NO₂)(H₂O)₄]⁺ + e⁻ ⇌ [Cu(C₂H₄NO₂)(H₂O)] + 3 H₂O.", "ωB97M-V": 0.34, "PBE0-D3(BJ)": 0.15, "r²SCAN-D4": -0.09, "LC-ωPBE-D3(BJ)": 0.39}, {"member": "glycolate", "note": "[Cu(C₂H₃O₃)(H₂O)₄]⁺ + e⁻ ⇌ [Cu(C₂H₃O₃)(H₂O)] + 3 H₂O.", "ωB97M-V": 0.54, "PBE0-D3(BJ)": 0.38, "r²SCAN-D4": 0.14, "LC-ωPBE-D3(BJ)": 0.63}, {"member": "hexafluoroacetylacetonate", "note": "[Cu(C₅HF₆O₂)(H₂O)₄]⁺ + e⁻ ⇌ [Cu(C₅HF₆O₂)(H₂O)₂] + 2 H₂O.", "ωB97M-V": 0.47, "PBE0-D3(BJ)": 0.29, "r²SCAN-D4": 0.09, "LC-ωPBE-D3(BJ)": 0.52}, {"member": "hypophosphite", "note": "[Cu(H₂PO₂)(H₂O)₅]⁺ + e⁻ ⇌ [Cu(H₂PO₂)(H₂O)₂] + 3 H₂O.", "ωB97M-V": 0.6, "PBE0-D3(BJ)": 0.42, "r²SCAN-D4": 0.2, "LC-ωPBE-D3(BJ)": 0.68}, {"member": "iodide", "note": "[CuI(H₂O)₄]⁺ + e⁻ ⇌ [CuI(H₂O)₃] + H₂O.", "ωB97M-V": 0.91, "PBE0-D3(BJ)": 0.67, "r²SCAN-D4": 0.44, "LC-ωPBE-D3(BJ)": 0.88}, {"member": "maltolate", "note": "[Cu(C₆H₅O₃)(H₂O)₄]⁺ + e⁻ ⇌ [Cu(C₆H₅O₃)(H₂O)] + 3 H₂O.", "ωB97M-V": 0.29, "PBE0-D3(BJ)": 0.11, "r²SCAN-D4": -0.11, "LC-ωPBE-D3(BJ)": 0.37}, {"member": "methanesulfonate", "note": "[Cu(CH₃O₃S)(H₂O)₅]⁺ + e⁻ ⇌ [Cu(CH₃O₃S)(H₂O)₃] + 2 H₂O.", "ωB97M-V": 0.59, "PBE0-D3(BJ)": 0.4, "r²SCAN-D4": 0.19, "LC-ωPBE-D3(BJ)": 0.66}, {"member": "methanethiolate", "note": "[Cu(CH₃S)(H₂O)₄]⁺ + e⁻ ⇌ [Cu(CH₃S)(H₂O)₂] + 2 H₂O. Its record lists a doubt.", "ωB97M-V": 0.73, "PBE0-D3(BJ)": 0.51, "r²SCAN-D4": 0.27, "LC-ωPBE-D3(BJ)": 0.68}, {"member": "nitrate", "note": "[Cu(NO₃)(H₂O)₅]⁺ + e⁻ ⇌ [Cu(NO₃)(H₂O)₃] + 2 H₂O.", "ωB97M-V": 0.66, "PBE0-D3(BJ)": 0.48, "r²SCAN-D4": 0.22, "LC-ωPBE-D3(BJ)": 0.73}, {"member": "nitrite", "note": "[Cu(NO₂)(H₂O)₅]⁺ + e⁻ ⇌ [Cu(NO₂)(H₂O)₃] + 2 H₂O.", "ωB97M-V": 0.64, "PBE0-D3(BJ)": 0.45, "r²SCAN-D4": 0.25, "LC-ωPBE-D3(BJ)": 0.7}, {"member": "phenolate", "note": "[Cu(C₆H₅O)(H₂O)₅]⁺ + e⁻ ⇌ [Cu(C₆H₅O)(H₂O)] + 4 H₂O.", "ωB97M-V": 0.65, "PBE0-D3(BJ)": 0.48, "r²SCAN-D4": 0.14, "LC-ωPBE-D3(BJ)": 0.78}, {"member": "phosphate", "note": "[Cu(H₂PO₄)(H₂O)₅]⁺ + e⁻ ⇌ [Cu(H₂PO₄)(H₂O)₃] + 2 H₂O.", "ωB97M-V": 0.49, "PBE0-D3(BJ)": 0.3, "r²SCAN-D4": 0.1, "LC-ωPBE-D3(BJ)": 0.55}, {"member": "picolinate", "note": "[Cu(C₆H₄NO₂)(H₂O)₄]⁺ + e⁻ ⇌ [Cu(C₆H₄NO₂)(H₂O)] + 3 H₂O. Its record lists a doubt.", "ωB97M-V": 0.41, "PBE0-D3(BJ)": 0.23, "r²SCAN-D4": 0.01, "LC-ωPBE-D3(BJ)": 0.48}, {"member": "silicate", "note": "[Cu(H₃SiO₄)(H₂O)₅]⁺ + e⁻ ⇌ [Cu(H₃SiO₄)(H₂O)] + 4 H₂O.", "ωB97M-V": 0.7, "PBE0-D3(BJ)": 0.52, "r²SCAN-D4": 0.27, "LC-ωPBE-D3(BJ)": 0.83}, {"member": "succinimidate", "note": "[Cu(C₄H₄NO₂)(H₂O)₄]⁺ + e⁻ ⇌ [Cu(C₄H₄NO₂)(H₂O)] + 3 H₂O.", "ωB97M-V": 0.66, "PBE0-D3(BJ)": 0.42, "r²SCAN-D4": 0.19, "LC-ωPBE-D3(BJ)": 0.71}, {"member": "sulfamate", "note": "[Cu(H₂NSO₃)(H₂O)₅]⁺ + e⁻ ⇌ [Cu(H₂NSO₃)(H₂O)₃] + 2 H₂O.", "ωB97M-V": 0.71, "PBE0-D3(BJ)": 0.5, "r²SCAN-D4": 0.31, "LC-ωPBE-D3(BJ)": 0.76}, {"member": "sulfide", "note": "[Cu(HS)(H₂O)₄]⁺ + e⁻ ⇌ [Cu(HS)(H₂O)] + 3 H₂O.", "ωB97M-V": 0.94, "PBE0-D3(BJ)": 0.75, "r²SCAN-D4": 0.46, "LC-ωPBE-D3(BJ)": 0.94}, {"member": "tetrazolate", "note": "[Cu(CHN₄)(H₂O)₄]⁺ + e⁻ ⇌ [Cu(CHN₄)(H₂O)₂] + 2 H₂O. Its record lists a doubt.", "ωB97M-V": 0.72, "PBE0-D3(BJ)": 0.52, "r²SCAN-D4": 0.33, "LC-ωPBE-D3(BJ)": 0.74}, {"member": "thiocyanate", "note": "[Cu(NCS)(H₂O)₅]⁺ + e⁻ ⇌ [Cu(NCS)(H₂O)₃] + 2 H₂O.", "ωB97M-V": 0.75, "PBE0-D3(BJ)": 0.6, "r²SCAN-D4": 0.49, "LC-ωPBE-D3(BJ)": 0.83}, {"member": "trifluoroacetate", "note": "[Cu(C₂F₃O₂)(H₂O)₅]⁺ + e⁻ ⇌ [Cu(C₂F₃O₂)(H₂O)₃] + 2 H₂O.", "ωB97M-V": 0.52, "PBE0-D3(BJ)": 0.33, "r²SCAN-D4": 0.13, "LC-ωPBE-D3(BJ)": 0.58}, {"member": "β-alaninate", "note": "[Cu(C₃H₆NO₂)(H₂O)₄]⁺ + e⁻ ⇌ [Cu(C₃H₆NO₂)(H₂O)] + 3 H₂O.", "ωB97M-V": 0.31, "PBE0-D3(BJ)": 0.11, "r²SCAN-D4": -0.13, "LC-ωPBE-D3(BJ)": 0.35}], "agreement": {"margin": 0.05, "all methods": {"on_each_member's_sign": {"agree": 25, "disagree": 10, "too_close_to_tell": 3}, "on_each_pair's_order": {"agree": 534, "disagree": 8, "too_close_to_tell": 161}}, "PBE0-D3(BJ) against ωB97M-V": {"on_each_member's_sign": {"agree": 34, "disagree": 0, "too_close_to_tell": 4}, "on_each_pair's_order": {"agree": 591, "disagree": 0, "too_close_to_tell": 112}, "mean_difference": -0.189, "mean_absolute_difference_as_percent_of_the_mean_size": 35.8, "mean_absolute_difference_in_changes_between_members_as_percent_of_their_mean_size": 9.0}, "r²SCAN-D4 against ωB97M-V": {"on_each_member's_sign": {"agree": 25, "disagree": 10, "too_close_to_tell": 3}, "on_each_pair's_order": {"agree": 565, "disagree": 1, "too_close_to_tell": 137}, "mean_difference": -0.409, "mean_absolute_difference_as_percent_of_the_mean_size": 77.5, "mean_absolute_difference_in_changes_between_members_as_percent_of_their_mean_size": 22.4}, "LC-ωPBE-D3(BJ) against ωB97M-V": {"on_each_member's_sign": {"agree": 37, "disagree": 0, "too_close_to_tell": 1}, "on_each_pair's_order": {"agree": 568, "disagree": 2, "too_close_to_tell": 133}, "mean_difference": 0.0539, "mean_absolute_difference_as_percent_of_the_mean_size": 11.4, "mean_absolute_difference_in_changes_between_members_as_percent_of_their_mean_size": 18.5}}}]}